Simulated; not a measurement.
{"formula": "CoSb3", "space_group": "Im-3", "property": "relaxed structure and ground state", "method": {"name": "revPBE+D3", "program": "dft", "in_general": "The crystal is relaxed with density functional theory in a plane-wave PAW code, using revPBE+D3, with spin. That is revPBE, a GGA functional, with the D3(BJ) correction for dispersion forces. DFT starts from a learned potential's guess (PET-MAD or PET-OMat) where that lies near the starting structure, and from the starting structure too where the guess goes far. A few collinear magnetic orders are tried wherever a moment survives, and the relaxation keeps the starting symmetry unless such an order lowers it. All this is at 0 K, for perfectly ordered crystals, without zero-point energy, spin–orbit coupling or a Hubbard U."}, "structure": {"cell": {"a": 8.951}, "sites": [["Co", "8c", 0.25, 0.25, 0.25], ["Sb", "24g", 0, 0.1589, 0.3338]], "relaxed_in": "revPBE+D3", "starting_structure": "a measured one from the Crystallography Open Database", "before_relaxation": {"space_group": "Im-3", "cell": {"a": 9.035}, "sites": [["Co", "8c", 0.25, 0.25, 0.25], ["Sb", "24g", 0, 0.1602, 0.3351]]}}, "values": {"volume_Å3_per_atom": 22.41, "density_g_per_cm3": 7.86, "formation_energy_eV_per_atom": -0.212, "band_gap_eV": 0.32, "least_direct_gap_eV": 0.32, "magnetic_order": "none"}, "measured": ["Measured at an unlisted temperature: a = 9.035 Å (Acta Chemica Scandinavica A 28, 99, 1974; COD 9015513). The relaxed volume is 2.8% smaller. In the measured cell, the relaxed fractional coordinates put every atom within 0.02 Å of its measured place."], "notes_on_the_results": {"notes": ["Relaxed CoSb₃: space group Im-3, 16 atoms in the primitive cell, 22.41 Å³ per atom, 7.86 g/cm³", "Neighbours: Co has 6 Sb at 2.50 Å [octahedron, angles 86 to 94°]. Sb has 2 Co at 2.50 Å (127° apart) and 2 Sb at 2.84 and 2.98 Å.", "Formation energy: −0.212 eV per atom, from ferromagnetic hcp Co (space group P6_3/mmc) and rhombohedral Sb (space group R-3m).", "Magnetism: no moments survive from a start with parallel spins.", "Band gap (revPBE+D3): 0.32 eV, direct, at Γ."]}, "run_times": {"this_calculation": ["revPBE+D3 single point, 5 runs (16 atoms): from 7 s (32 k-points, light settings) to 25 s (32 k-points, spin-polarised, light settings) on 4 vCPUs, summing to 85 s.", "revPBE+D3 relaxation (16 atoms, 4×4×4 k-mesh, 6 steps): 51 s on 4 vCPUs (AMD EPYC).", "revPBE+D3 single point with band energies, 3 runs (16 atoms, 4×4×4 k-mesh): from 9 s (bands at 2 k-points) to 46 s (bands at 38 k-points) on 4 vCPUs (AMD EPYC), summing to 76 s.", "s-dftd3, D3 dispersion energies at several volumes (16 atoms): 1 s on 4 vCPUs (AMD EPYC).", "Together these used 14 vCPU-minutes."]}}